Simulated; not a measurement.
{"formula": "Y2Ir5B4", "space_group": "Fmmm", "property": "surface energy and work function", "of": {"face": "(0 1 0)", "termination": "half a plane of Y2Ir, with 2 B at 1.52 Å beneath it as cut"}, "method": {"name": "r²SCAN on a slab", "program": "dft", "known_error": "In our r²SCAN tests, work functions were 0.2 eV too low on average and up to 0.7 (37 faces of 16 crystals), and five elements' mean surface energies within 21% of measurement; compounds' are untested."}, "notes": ["The surface stress is rough: in our test on one face of a metal, it went from 0.8 to 1.9 N/m with the mesh and the thickness.", "The cut leaves half of one plane on each side, and a face that ends in a whole plane can have very different values.", "The cut breaks 25.7 Y–Ir (3.06 to 3.21 Å), 19.3 Y–B (2.99 to 3.13 Å), 6.4 Ir–B (2.14 Å) and 6.4 Ir–Ir (2.79 Å) bonds per nm², for the two new faces together.", "The slab is bare and stoichiometric. A learned potential (PET-OMat) chose its cut and starting positions, from which r²SCAN relaxed it. A reconstruction may have been missed, and no other thickness was tried.", "The values leave out spin–orbit coupling."], "structure": {"cell": {"a": 5.479, "b": 9.722, "c": 11.366}, "sites": [["Y", "8i", 0, 0, 0.3602], ["Ir", "4a", 0, 0, 0], ["Ir", "8e", 0.25, 0.25, 0], ["Ir", "8f", 0.25, 0.25, 0.25], ["B", "16m", 0, 0.1559, 0.1331]], "relaxed_in": "r²SCAN", "starting_structure": "a calculated one, made by putting other elements into a structure from the Materials Project or the Crystallography Open Database and relaxing it with the learned potential PET-OMat", "slab": {"atoms": 66, "thickness_A": 14.6, "surface_cell": {"a": 5.48, "b": 11.37, "gamma": 90.0}}}, "values": {"surface_energy_J_per_m2": 2.07, "work_function_eV": 3.58, "tensile_surface_stress_averaged_over_directions_N_per_m": 1.4, "outer_atoms_move_out_from_slab_middle_A": {"Y": -0.16, "Ir": 0.0}}, "ground_state": {"method": "r²SCAN", "program": "dft", "energy_above_hull_meV_per_atom": 0, "magnetic_order": "none"}, "notes_on_the_results": {"notes": ["Another cut of this face gives 2.03 J/m², as the mean of its two sides."]}, "run_times": {"this_property": ["The learned potential PET-OMat, first guess at the structure, which DFT may not use (11 atoms): 12 s on 4 vCPUs (AMD EPYC).", "The learned potential PET-OMat, screening and relaxations of candidate slabs, 3 runs (at most 112 atoms): from 48 s (1 face) to 6.1 min (13 faces) on 16 vCPUs, summing to 7.9 min.", "r²SCAN relaxation in a fixed cell (33 atoms, 49 k-points, cell with vacuum, 5 steps): 1.8 min on 4 vCPUs (Intel Xeon 6975P-C).", "r²SCAN relaxation in a fixed cell (66 atoms, 28 k-points, cell with vacuum, 5 steps): 6 s on one H100 GPU.", "r²SCAN relaxation in a fixed cell, 3 runs (cell with vacuum): from 17 s (22 atoms, 49 k-points, 6 steps) to 1.9 min (33 atoms, 42 k-points, 7 steps) on 16 vCPUs, summing to 3.4 min.", "r²SCAN single point, 4 runs: from 62 s (11 atoms, 1,400 k-points) to 3.8 min (33 atoms, 100 k-points, cell with vacuum) on 4 vCPUs (Intel Xeon), summing to 12 min.", "r²SCAN single point, 6 runs: from 18 s (11 atoms, 1,200 k-points) to 78 s (66 atoms, 48 k-points, cell with vacuum) on 16 vCPUs, summing to 4.4 min.", "Together these used 5.1 vCPU-hours and 6 s of an H100.", "These runs were for 5 cuts of its faces together."]}}